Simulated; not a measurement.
{"formula": "Y3Ir8In", "space_group": "R3m", "property": "optical response and colour of a metal", "method": {"name": "r²SCAN", "program": "dft", "known_error": "In our tests on 21 metals, its reflectance near 633 nm missed the measured one by 4 percentage points in the median, but by 19 to 28 in copper, TiN and AuAl₂, and in an earlier test by 38 in VN."}, "notes": ["The spectrum is that of independent particles, without local fields or spin–orbit coupling. The free electrons' damping isn't calculated, but taken as 0.1 eV. The transitions between bands are smeared by 0.1 eV, and their lifetimes, which would smooth peaks and dips, are left out.", "A reflectance is a flat surface's at normal incidence, and the colour is that of its mirror reflection in daylight. They and ε are means over polarisations. The film is free-standing and has that mean ε, and the sunlight is AM1.5G. The sphere is far smaller than the wavelength, and a value for a range is a mean over photon energy.", "The lowest plasmon is taken as the first energy at which ε₁ rises through zero with an ε₂ under 2, or under 5 if that zero is sharp. The strongest peak of energy loss can lie far higher. Over 8 eV ε₁ often grazes zero, so the plasmon can be many eV wide, and another zero could have counted. Its energy hasn't been tested against measurement."], "values": {"unscreened_plasma_energy_of_free_electrons_eV": 2.88, "polarisation_of_plasmon_and_onset": "none, as they are those of the mean ε", "lowest_plasmon_eV": 14.35, "interband_onset_eV": null, "reflectance_percent": {"450 nm": 62, "550 nm": 67, "633 nm": 70, "650 nm": 70}, "permittivity_at_633_nm": {"ε1": -13, "ε2": 42}, "interband_ε2": {"0.5 eV": 88, "0.75 eV": 65, "1 eV": 55, "1.25 eV": 45, "1.5 eV": 40, "2 eV": 39, "3 eV": 14, "5 eV": 8.4}, "plasmonic_quality_−ε1/ε2_at_633_nm": 0.32, "colour_CIELAB": {"L*": 86, "a*": 0, "b*": 6, "C*": 6}, "sunlight_absorbed_by_an_opaque_piece_percent": 34, "daylight_through_a_10_nm_film_percent": 14, "width_of_hyperbolic_range_eV": 0.0, "absorption_of_a_small_sphere_in_water_um2_per_um3": {"400 to 700 nm": 13, "700 to 1350 nm": 3.1}, "mean_interband_ε2_from_800_to_2500_nm": 56}, "structure": {"cell": {"a": 5.31, "c": 26.023}, "sites": [["Y", "3a", 0, 0, 0], ["Y", "3a", 0, 0, 0.1276], ["Y", "3a", 0, 0, 0.5069], ["Ir", "3a", 0, 0, 0.3151], ["Ir", "3a", 0, 0, 0.8151], ["Ir", "9b", 0.167, 0.833, 0.3987], ["Ir", "9b", 0.1669, 0.8331, 0.8988], ["In", "3a", 0, 0, 0.6298]], "relaxed_in": "r²SCAN", "starting_structure": "a calculated one from the Alexandria database"}, "ground_state": {"method": "r²SCAN", "program": "dft", "energy_above_hull_meV_per_atom": 32, "magnetic_order": "none"}, "notes_on_the_results": {"notes": ["The mean ε₁ first rises through zero at 0.59 eV, but with an ε₂ of 79 that is too damped to count as a plasmon. The lowest zero that is sharp, or has little loss, is the plasmon at 14.35 eV.", "The mean ε₂ of the transitions between bands is already over 1 at 0.3 eV, the lowest energy that is looked at, so no onset is given. A clear window, in which it stays under 1 just above the plasmon, is looked for only where the plasmon lies under 5 eV.", "The absorption of a small sphere of it in water has no strong, clear peak between 0.5 and 5 eV, but rises to 61 μm² per μm³ by 5 eV. The sphere's plasmon needs ε₁ near −3.5 and a small ε₂.", "From 1.17 eV to 1.32 eV, ε₁ is negative for one polarisation and positive for another. But to count as hyperbolic it has to be larger in size than ε₂ in both, and no such range is 0.05 eV wide. Within that stretch it comes nearest at 1.24 eV, where ε is −1.6 + 46i across c and 2.4 + 47i along c."]}, "run_times": {"this_property": ["r²SCAN single point with independent-particle optics (12 atoms, 256 k-points, 211 bands, k·p interpolation between the k-points): 4.3 min on 4 vCPUs (Intel Xeon)."]}}